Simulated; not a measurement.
{"formula": "RbMgMnTe3", "space_group": "P2_1/m", "property": "magnetic ground state among collinear orders", "method": {"name": "r²SCAN+rVV10", "program": "dft", "known_error": "On insulators without a U in our tests, it told rightly whether a magnet has a net moment or is an antiferromagnet in 124 of 135, missed measured ordered moments by 0.4 μB on average, and gave an order to 9 of 22 that really have none. Its competing phases and elements may have used any of our builds. Put on one zero, their energies agreed within 0.13 meV per atom in nine of ten, but about one magnetic run in fifty ended in another state."}, "notes": ["The moments are spins alone, and a site's is that within a sphere whose radius is about 0.4 of its atom's shortest bond.", "A label such as Te1 counts that element's sites, in the structure's order.", "The values with spin–orbit coupling rest on a further run, with no atom moved and the spins started along c. All the others leave it out.", "Without a U, the gap in r²SCAN+rVV10 of a compound with moments on an open d shell can be several times too narrow.", "With spin–orbit coupling a gap in r²SCAN+rVV10 is usually too narrow, so it needn't be nearer the real one than the gap without."], "caution": "Some of these results are doubtful; see the notes after them.", "values": {"magnetic_order": "antiferromagnetic", "kind_of_order_is_decided_in_this_method": true, "net_moment_μB_per_formula_unit": 0.0, "site_moments_μB": {"Mn": [4.06, -4.06], "Te1": [0.16, -0.16], "Te2": [0.12, -0.12]}, "with_spin_orbit": {"sizes_of_spin_moments_μB": {"Mn": 4.07, "Te": {"from": 0.01, "to": 0.16}}}, "without_it_on_the_same_k_points": {"sizes_of_spin_moments_μB": {"Mn": 4.06, "Te": {"from": 0.01, "to": 0.16}}}, "list_of_orders": [{"order": "the ground state's order (spins opposed in all of the Mn–Mn pairs at 3.83 Å, none at 7.49 Å and none at 9.44 Å)", "energy_meV_per_magnetic_atom": -24}, {"order": "spins opposed in all of the Mn–Mn pairs at 3.83 Å, none at 7.49 Å and all at 9.44 Å", "energy_meV_per_magnetic_atom": -24}, {"order": "spins opposed in all of the Mn–Mn pairs at 3.83 Å, all at 7.49 Å and none at 9.44 Å", "energy_meV_per_magnetic_atom": -17.5}, {"order": "spins opposed in all of the Mn–Mn pairs at 3.83 Å, all at 7.49 Å and all at 9.44 Å", "energy_meV_per_magnetic_atom": -16.8}, {"order": "parallel spins", "energy_meV_per_magnetic_atom": 0}]}, "structure": {"cell": {"a": 8.269, "b": 4.158, "c": 12.319, "beta": 107.17}, "sites": [["Rb", "2e", 0.0204, 0.25, 0.3047], ["Mg", "2e", 0.5064, 0.25, 0.6114], ["Mn", "2e", 0.465, 0.25, 0.1154], ["Te", "2e", 0.3158, 0.25, 0.8776], ["Te", "2e", 0.7218, 0.25, 0.8364], ["Te", "2e", 0.7158, 0.25, 0.4646]], "relaxed_in": "r²SCAN+rVV10", "starting_structure": "a calculated one from the Alexandria database"}, "ground_state": {"method": "r²SCAN+rVV10", "program": "dft", "energy_above_hull_meV_per_atom": 72}, "notes_on_the_results": {"notes": ["By their coarse meshes of k-points, the list's energies can be several meV off.", "Spins are opposed in all of the Mn–Mn pairs at 3.70 Å and in none at 4.16 Å. The spins form (1 0 −1) layers 2.3 to 5.4 Å apart, two up and two down.", "This is the lowest state found from nine collinear starts. The list's distances and energies, per Mn, are from rougher runs with fewer k-points, on the structure relaxed from parallel spins. With the two compared states relaxed and with the full k-points, this state lies 35 meV per Mn below parallel spins. The list leaves out further states, from −5.0 up. In the list, the state at 0 is a metal.", "The ground state's band edges weren't searched for again with spin–orbit coupling, so its gap with that may be too wide."]}}